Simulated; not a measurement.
{"formula": "SrGeN2", "space_group": "P2_1/c", "property": "refractive index and optical absorption", "method": {"name": "r²SCAN by independent particles, moved to HSE06's gap, without excitons, local fields, phonons or spin–orbit coupling", "program": "dft", "known_error": "In our tests on 54 crystals with direct gaps over 1.2 eV, it missed the refractive index measured below the gap by 3% on average, while Abbe numbers were about a quarter too high, and absorption near the edge was often only half the measured."}, "notes": ["The onsets share the error of HSE06's gap. In our tests on 150 semiconductors to which it gave 1 to 4 eV, HSE06 missed the measured gap by 0.3 eV on average, and was up to about 1 eV too narrow in ionic ones.", "The remaining notes are on the crystal's structure and ground state.", "The gap in r²SCAN is typically 20 to 30% too narrow, by our tests."], "structure": {"cell": {"a": 5.958, "b": 7.81, "c": 5.611, "beta": 111.27}, "sites": [["Sr", "4e", 0.1542, 0.0956, 0.3255], ["Ge", "4e", 0.399, 0.6441, 0.4078], ["N", "4e", 0.2731, 0.0795, 0.9237], ["N", "4e", 0.2954, 0.6821, 0.0605]], "relaxed_in": "r²SCAN", "starting_structure": "a calculated one from the Open Quantum Materials Database"}, "values": {"refractive_index_at_long_wavelengths": 2.16, "electronic_permittivity": 4.68, "refractive_index_at_589_nm": 2.23, "refractive_index_at_589_nm_by_polarisation": {"at 5° from a": 2.2, "nearly perpendicular to the ab plane": 2.23, "along b": 2.26}, "birefringence_at_long_wavelengths": 0.056, "birefringence_at_589_nm": 0.06, "abbe_number": 25, "onset_of_direct_absorption_at_1_per_μm_eV": 4.12, "onset_above_band_gap_eV": 0.19, "onset_of_direct_absorption_at_10_per_μm_eV": 4.86, "direct_absorption_at_589_nm_per_μm": 0, "efficiency_of_an_ideal_solar_cell_0.5_μm_thick_by_direct_absorption_percent": 0.0}, "ground_state": {"method": "r²SCAN", "program": "dft", "energy_above_hull_meV_per_atom": 30, "magnetic_order": "none"}, "notes_on_the_results": {"notes": ["Every transition is moved up by 0.73 eV, which makes the least direct gap 4.01 eV, as in HSE06. The band gap in HSE06 is 3.94 eV, and without phonons nothing is absorbed between the two.", "The transition across r²SCAN's least direct gap, at Γ, is allowed: its Kane energy 2|p|²/m is 1.18 eV, as a mean over polarisations. Another strong transition lies only 0.13 eV higher, and isn't counted.", "Some polarisation reaches 1 per μm at 4.05 eV, and at 4.26 eV all of them do, a spread of 0.22 eV. The first polarisation lies at 4° from a and the last along b, 90° apart.", "Up to 11 eV, the mean ε₂, smoothed by 0.1 eV, has a peak of 7.2 at 6.9 eV.", "The remaining notes are on the crystal's structure and ground state.", "The crystal lies 30 meV per atom above another structure of this formula, one from Alexandria in space group C2/c."]}, "run_times": {"this_property": ["HSE06 single point with band energies (16 atoms, 24 k-points, bands at 6 k-points): 18 s on 16 vCPUs (AMD EPYC).", "r²SCAN single point with independent-particle optics (16 atoms, 72 k-points, 36-point k-mesh for the optics, 139 bands, k·p interpolation between the k-points): 54 s on 4 vCPUs (AMD EPYC).", "r²SCAN single point with independent-particle optics (16 atoms, 72 k-points, 1 k-point for the optics, 47 empty bands): 19 s on 4 vCPUs (AMD EPYC).", "Together these used 9.7 vCPU-minutes."]}}